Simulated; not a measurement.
{"what": "the F 1s, Si 2p and O 1s XPS lines at a defect", "defect": "one of the stack's own Si–Si bonds", "passivant": "F", "place": "0.2 Å into the amorphous SiO₂ from interface 2, Si(001) under SiO₂", "stack": "SiO₂ on Si(001)", "series": ["XPS lines: the passivants of one bond (at Si6–Si144, one of the stack's own Si–Si bonds) in a stack of SiO₂ on Si(001), by the passivant"], "model": "The clean cell has 258 atoms and is 12.2 × 12.2 Å in the plane. It repeats 18 Å of Si and 12 Å of amorphous SiO₂, with no vacuum. In the plane the Si has r²SCAN's lattice constant (a = 5.444 Å). The film is one small, fully bonded network of about 2.3 g/cm³, which stands in for the glass. The channel's atoms with one, two and three bonds to O number 2, 6 and 2 at interface 1, and 4, 5 and 2 at interface 2. The cell is one of 48 networks that were annealed by switching bonds under a model of springs, with six H atoms on chosen sorts of site. The learned potential PET-MAD relaxed the lowest, and r²SCAN chose among eight for a low energy, a clean gap, a small field in the channel and a usual density. The cell was aged until 47 anneals and pushes with PET-MAD proposed nothing that r²SCAN put 0.01 eV lower. r²SCAN then relaxed its atoms and its period. A real interface has many local structures, and this is only one.", "method": "XPS binding energies by ΔSCF in VASP 6.6.1, with plane waves to 420 eV and PAW potentials, in the screened hybrid HSE06, the meta-GGA r²SCAN and the GGA PBEsol, each self-consistent. A binding energy is the total energy with one core electron taken from one atom, less the ground state's, with the atoms held. The valence electrons relax about the hole. The hole is spherical and has no spin, and the other core electrons are frozen, so there are no multiplets, spin–orbit splittings, satellites or widths. The structures were relaxed beforehand in our DFT code's HSE06. The runs have the one k-point (¼, ¼, ¼). The electron leaves the cell, and the hole's periodic images are removed by this study's own solution of Komsa and Pasquarello's model, with the layers' calculated optical permittivities. That leaves a lone hole at its nearest interface, with the thick layer on each side going on for ever, and with any layer of under 8.5 Å between them as it is. No layer has free carriers. The defect has the lowest form that a search found near its site, from starts that were built by rule or proposed by learned potentials. It's named as it was built, and its bonds show what it became. Only a few of the added and near atoms have a hole. Most near ones were picked for a bond to an added atom or for the largest change of their potential in our DFT code, so they aren't typical. Each charge has the spin that a search for lower electronic states found in our DFT code, and keeps it with the hole. Of the charges that stayed at the defect, those given are up to three that HSE06 has lowest as the Fermi level crosses the gap of Si, with the one at its top, and the neutral one of a bare O vacancy. None under −4 was tried, and those over +4 only for some impurities and added protons. The defect's own images are removed by that model too, with static permittivities, and its cell is lined up with the clean stack at the far atoms. The PAW files are F, H, O and Si_GW. VASP's warning from BRMIX comes once, as a charged cell's run starts from neutral atoms' densities, and is harmless there. Where mixing didn't settle, a run went on by direct minimisation, and any error from FEXCP is that first try's.", "known_errors": "Against measurements, this study's HSE06 values (r²SCAN's at metals) were off on average by 0.32 eV (28.4%) in 55 shifts of atoms at interfaces or defects (with the right sign in 50 of the 51 of 0.3 eV or more), 0.33 eV (12.1%) in 16 shifts between layers (with the right sign in 16 of the 16 of 0.3 eV or more) and 0.42 eV (42% of a typical shift of 1 eV) in 38 lines counted from another element's or from a metal's Fermi level. Our marks are 25% with nine right signs in ten for each of the first two groups, and 0.5 eV for the third. By those, the first misses. Without GeO₂'s values, whose miss led us to change Ge's PAW file, the first group was 0.29 eV (26.6%) off, and the first misses. 49 more measured values have no calculated one. A measured peak's assignment to a bonding is itself often inferred, and some were measured on another shell, as Ga's and Ge's 3d. Of the shifts in the first two groups, Si's 36 were 0.20 eV (10.8%) off; O's 12 were 0.50 eV (32.1%) off. As a test of the frozen core, HSE06's shifts between gas molecules were set against all-electron ΔSCF in PySCF: F 1s was, on average over 9 shifts, 0.05 eV (3%) off, mostly too large; Si 2p was, on average over 5 shifts, 0.26 eV (12%) too large; O 1s was, on average over 15 shifts, 0.02 eV (1%) off. In r²SCAN, a cell of twice the area moved six shifts in three clean stacks by up to 0.04 eV (4% of a shift of 1 eV), and a 4 × 4 mesh of k-points by up to 0.01. A shift between two layers includes this model's interface dipole. Its error can only be judged from the band offsets, which have the functional's own error too. In our DFT code's HSE06 its barrier for holes from Si into amorphous SiO₂, as a mean over its interfaces, is 0.74 eV (17%) under the median of 4 laboratories' measurements. Over this study's defects the size checks average 0.02, 0.03 and 0.07 eV at charges 0, ±1 and ±2 (about 9, 3 and 6% of the initial-state changes), though far-reaching forms have none. At ±3 and ±4, where few have one, the correction for the defect's images averages 0.4 eV (25%). No higher charge has one, so those are the least sure. ", "notes": ["With the defect in charge −1, the passivant has left the defect's own atoms, and bonds to Si9.", "A hole and its periodic images can pull an empty level under the filled ones, and the lowest state then has electrons in that level, which sudden photoemission need not put there. Where that happened or was likely, or the run didn't settle, the value is instead that of the state which direct minimisation reaches from the ground state's orbitals, with no empty bands, of which VASP warns. That is so in PBEsol for Si144 in charge +1."], "conventions": "A shift is positive where the binding energy is higher, and counts from a layer's mean line in the clean stack: Si 2p from that of the Si and O 1s from that of the amorphous SiO₂. A mean line is that of the layer's regular inner atoms, with their mean initial state and the mean screening of up to three of them. A shift's initial-state part is that of the core's Kohn–Sham level in the ground state, and its final-state part is the rest, which comes from how the hole is screened. Each binding energy is calculated as a difference from the same line in a gas, and put on an absolute scale by the measured F 1s at 694.23 eV in HF (as given in Huang, J. Chem. Theory Comput., 20, 7990, 2024), Si 2p at 107.3 eV in SiH₄ (as given in Ozaki, arXiv:1607.05544, 2016) and O 1s at 539.9 eV in H₂O (as given in Huang, J. Chem. Theory Comput., 20, 7990, 2024). A shift uses no measured value. The valence edge of Si is its bulk's, at the layer's middle in the clean stack, in each functional's own bands, and a crystal's includes spin–orbit coupling. Its distance from this cell's last filled level is our DFT code's, with r²SCAN's for PBEsol. A measurement from the Fermi level is higher by that level's height over the edge. An IAO charge is an atom's charge in our DFT code's intrinsic atomic orbitals, in HSE06, without the hole. Atoms keep their numbers in the clean stack. A depth counts from the plane that divides two layers, which an interface's own atoms can lie on either side of. Both interfaces are Si(001) under SiO₂. Added atoms follow the last. A change is an atom's binding energy with the defect, less its own in the clean stack. Places in Å count from the defect's centre, with z across the layers.", "mean_lines_of_the_clean_stack": [{"line": "Si 2p", "layer": "Si", "inner_atoms": 90, "of_which_a_hole_counts_in_the_mean": 1, "shift_eV": "the zero", "Si 2p binding energy from the valence edge of Si, eV": {"HSE06": 99.15, "r²SCAN": 99.29, "PBEsol": 99.62}, "standard_deviation_of_their_initial_state_shifts_in_PBEsol_eV": 0.07, "slope_of_the_layer's_initial_state_shifts_along_z_in_PBEsol_eV_per_nm": 0.03, "part of the line that is screening by the other layers, in the continuum model, eV": 0.02}, {"line": "Si 2p", "layer": "amorphous SiO₂", "inner_atoms": 23, "of_which_a_hole_counts_in_the_mean": 3, "shift_eV": {"HSE06": 4.09, "r²SCAN": 4.21, "PBEsol": 3.82}, "Si 2p binding energy from the valence edge of Si, eV": {"HSE06": 103.24, "r²SCAN": 103.5, "PBEsol": 103.43}, "standard_deviation_of_their_initial_state_shifts_in_PBEsol_eV": 0.13, "slope_of_the_layer's_initial_state_shifts_along_z_in_PBEsol_eV_per_nm": 0.11, "part of the line that is screening by the other layers, in the continuum model, eV": -0.22}, {"line": "O 1s", "layer": "amorphous SiO₂", "inner_atoms": 42, "of_which_a_hole_counts_in_the_mean": 3, "shift_eV": "the zero", "O 1s binding energy from the valence edge of Si, eV": {"HSE06": 532.3, "r²SCAN": 532.63, "PBEsol": 532.79}, "standard_deviation_of_their_initial_state_shifts_in_PBEsol_eV": 0.1, "slope_of_the_layer's_initial_state_shifts_along_z_in_PBEsol_eV_per_nm": 0.11, "part of the line that is screening by the other layers, in the continuum model, eV": -0.22}], "the_same_atoms_in_the_clean_stack": [{"atom": "Si144", "place": "1.0 Å into the amorphous SiO₂ from interface 2", "bonds_angstrom": {"O209": 1.627, "O206": 1.64, "O184": 1.64, "Si6": 2.349}, "iao_charge": 1.45, "Si 2p shift, eV": {"HSE06": 2.83, "r²SCAN": 2.9, "PBEsol": 2.6}, "parts_of_PBEsol's_shift_eV": {"initial_state": 1.31, "final_state": 1.29}}, {"atom": "Si6", "place": "0.7 Å into the Si from interface 2", "bonds_angstrom": {"O185": 1.68, "Si18": 2.343, "Si144": 2.349, "Si16": 2.352}, "iao_charge": 0.47, "Si 2p shift, eV": {"HSE06": 1.01, "r²SCAN": 1.02, "PBEsol": 0.9}, "parts_of_PBEsol's_shift_eV": {"initial_state": 0.49, "final_state": 0.41}}, {"atom": "O184", "place": "0.5 Å into the amorphous SiO₂ from interface 2", "bonds_angstrom": {"Si144": 1.64, "Si10": 1.661}, "bond_angles_degrees": [156], "iao_charge": -0.88, "O 1s shift, eV": {"HSE06": -0.99, "r²SCAN": -0.99, "PBEsol": -0.98}, "parts_of_PBEsol's_shift_eV": {"initial_state": 0.26, "final_state": -1.24}}], "with_the_defect": [{"charge": "+1", "net_spin_moment_mu_B": 0, "Fermi levels at which our DFT code's HSE06 has it lowest of the charges that stayed at the defect, in eV over the valence edge of Si where that layer comes nearest, in a gap of 1.13 eV": [0.0, 0.63], "place": "0.2 Å into the amorphous SiO₂ from interface 2", "new_bonds_angstrom": {"Si6–F259": 1.77, "Si144–F259": 1.68}, "broken_bonds_angstrom": {"Si6–Si144": 3.43}, "atoms_with_a_hole": [{"atom": "F259", "which": "added", "place": "0.3 Å into the amorphous SiO₂ from interface 2", "bonds_angstrom": {"Si144": 1.683, "Si6": 1.767}, "bond_angles_degrees": [167], "iao_charge": -0.45, "F 1s binding energy from the valence edge of Si, eV": {"HSE06": 688.65, "r²SCAN": 688.99, "PBEsol": 688.9}}, {"atom": "Si144", "which": "bonded to the added F", "place": "1.4 Å into the amorphous SiO₂ from interface 2", "bonds_angstrom": {"O184": 1.583, "O209": 1.587, "O206": 1.595, "F259": 1.683}, "iao_charge": 1.88, "Si 2p shift, eV": {"HSE06": 5.53, "r²SCAN": 5.57, "PBEsol": 5.03}, "parts_of_PBEsol's_shift_eV": {"initial_state": 3.14, "final_state": 1.89}, "change_eV": {"HSE06": 2.7, "r²SCAN": 2.68, "PBEsol": 2.44}, "parts_of_PBEsol's_change_eV": {"initial_state": 1.82, "final_state": 0.62}}, {"atom": "Si6", "which": "bonded to the added F", "place": "1.1 Å into the Si from interface 2", "bonds_angstrom": {"O185": 1.63, "F259": 1.767, "Si16": 2.316, "Si18": 2.322}, "iao_charge": 0.98, "Si 2p shift, eV": {"HSE06": 2.97, "r²SCAN": 2.91, "PBEsol": 2.56}, "parts_of_PBEsol's_shift_eV": {"initial_state": 2.12, "final_state": 0.44}, "change_eV": {"HSE06": 1.95, "r²SCAN": 1.9, "PBEsol": 1.66}, "parts_of_PBEsol's_change_eV": {"initial_state": 1.63, "final_state": 0.03}}, {"atom": "O184", "which": "2.6 Å from the defect's centre", "place": "0.6 Å into the amorphous SiO₂ from interface 2", "bonds_angstrom": {"Si144": 1.583, "Si10": 1.684}, "bond_angles_degrees": [159], "iao_charge": -0.88, "O 1s shift, eV": {"HSE06": 0.4, "r²SCAN": 0.37, "PBEsol": 0.29}, "parts_of_PBEsol's_shift_eV": {"initial_state": 1.18, "final_state": -0.89}, "change_eV": {"HSE06": 1.39, "r²SCAN": 1.35, "PBEsol": 1.27}, "parts_of_PBEsol's_change_eV": {"initial_state": 0.93, "final_state": 0.34}}], "near_atoms_angstrom": {"F259": [0.0, -0.12, -0.07], "Si144": [1.12, 0.32, -1.23], "Si6": [-1.12, -0.2, 1.3], "O209": [0.38, 1.63, -1.74], "O206": [0.95, -0.97, -2.15], "O184": [2.47, 0.53, -0.43], "O185": [-2.45, -0.69, 0.5], "Si18": [0.04, -1.88, 2.4], "Si16": [-1.18, 1.92, 2.23], "O250": [-1.64, -1.11, -2.87], "Si161": [-0.2, -1.82, -2.98], "Si10": [3.5, 0.94, 0.84], "Si9": [1.22, -3.48, 1.16], "O135": [2.03, 3.31, 0.68], "Si170": [0.12, 2.48, -3.11], "Si5": [-3.98, -1.22, 0.95], "O229": [-0.95, 1.68, -4.02], "O179": [1.61, 2.65, -3.69], "Si25": [-3.05, 1.25, 3.53], "Si26": [-1.76, -2.52, 3.72], "O218": [3.84, 1.28, -3.03]}, "PBEsol's initial-state changes of the near atoms' lines, with no hole, eV": {"Si144 2p": 1.82, "Si6 2p": 1.63, "O209 1s": 1.0, "O206 1s": 1.01, "O184 1s": 0.93, "O185 1s": 0.7, "Si18 2p": 0.44, "Si16 2p": 0.49, "O250 1s": 0.54, "Si161 2p": 0.67, "Si10 2p": 0.5, "Si9 2p": 0.42, "O135 1s": 0.38, "Si170 2p": 0.63, "Si5 2p": 0.35, "O229 1s": 0.52, "O179 1s": 0.51, "Si25 2p": 0.35, "Si26 2p": 0.31, "O218 1s": 0.45}}, {"charge": "−1", "net_spin_moment_mu_B": 0, "Fermi levels at which our DFT code's HSE06 has it lowest of the charges that stayed at the defect, in eV over the valence edge of Si where that layer comes nearest, in a gap of 1.13 eV": [0.64, 1.13], "place": "0.3 Å into the amorphous SiO₂ from interface 2", "new_bonds_angstrom": {"Si9–F259": 1.67}, "atoms_with_a_hole": [{"atom": "F259", "which": "added", "place": "0.6 Å into the amorphous SiO₂ from interface 2", "bonds_angstrom": {"Si9": 1.672}, "iao_charge": -0.59, "F 1s binding energy from the valence edge of Si, eV": {"HSE06": 683.35, "r²SCAN": 683.78, "PBEsol": 684.0}}, {"atom": "Si144", "which": "1.3 Å from the defect's centre", "place": "1.0 Å into the amorphous SiO₂ from interface 2", "bonds_angstrom": {"O206": 1.635, "O184": 1.642, "O209": 1.646, "Si6": 2.362}, "iao_charge": 1.44, "Si 2p shift, eV": {"HSE06": 2.33, "r²SCAN": 2.41, "PBEsol": 2.17}, "parts_of_PBEsol's_shift_eV": {"initial_state": 0.89, "final_state": 1.28}, "change_eV": {"HSE06": -0.5, "r²SCAN": -0.49, "PBEsol": -0.43}, "parts_of_PBEsol's_change_eV": {"initial_state": -0.42, "final_state": -0.01}}, {"atom": "Si6", "which": "1.7 Å from the defect's centre", "place": "0.7 Å into the Si from interface 2", "bonds_angstrom": {"O185": 1.687, "Si18": 2.349, "Si144": 2.362, "Si16": 2.363}, "iao_charge": 0.47, "Si 2p shift, eV": {"HSE06": 0.58, "r²SCAN": 0.6, "PBEsol": 0.54}, "parts_of_PBEsol's_shift_eV": {"initial_state": 0.12, "final_state": 0.42}, "change_eV": {"HSE06": -0.43, "r²SCAN": -0.41, "PBEsol": -0.36}, "parts_of_PBEsol's_change_eV": {"initial_state": -0.36, "final_state": 0.0}}, {"atom": "O184", "which": "2.2 Å from the defect's centre", "place": "0.5 Å into the amorphous SiO₂ from interface 2", "bonds_angstrom": {"Si144": 1.642, "Si10": 1.657}, "bond_angles_degrees": [154], "iao_charge": -0.88, "O 1s shift, eV": {"HSE06": -1.5, "r²SCAN": -1.47, "PBEsol": -1.4}, "parts_of_PBEsol's_shift_eV": {"initial_state": -0.2, "final_state": -1.2}, "change_eV": {"HSE06": -0.5, "r²SCAN": -0.48, "PBEsol": -0.43}, "parts_of_PBEsol's_change_eV": {"initial_state": -0.46, "final_state": 0.03}}], "near_atoms_angstrom": {"Si144": [0.26, 1.05, -0.72], "Si6": [-1.27, 0.56, 1.0], "F259": [1.01, -1.61, -0.28], "O206": [0.19, 0.03, -2.0], "O184": [1.8, 1.29, -0.2], "Si18": [-0.32, -1.12, 2.35], "O185": [-2.77, 0.04, 0.44], "O209": [-0.33, 2.46, -1.34], "Si9": [0.81, -2.67, 0.99], "Si161": [-0.73, -1.04, -2.77], "O187": [-0.88, -2.51, -2.14], "Si10": [2.96, 1.64, 0.94], "O250": [-2.25, -0.52, -2.77], "O188": [-0.14, -3.72, 0.05], "Si16": [-1.55, 2.55, 2.24], "Si174": [-1.26, -3.68, -1.09], "Si1": [3.24, -2.18, 1.14], "Si170": [-0.42, 3.12, -2.8], "H137": [3.79, -1.91, -0.22], "Si5": [-4.26, -0.48, 0.95], "O179": [1.1, 3.23, -3.34]}, "PBEsol's initial-state changes of the near atoms' lines, with no hole, eV": {"Si144 2p": -0.42, "Si6 2p": -0.36, "O206 1s": -0.63, "O184 1s": -0.46, "Si18 2p": -0.57, "O185 1s": -0.35, "O209 1s": -0.46, "Si9 2p": -0.22, "Si161 2p": -0.39, "O187 1s": -0.38, "Si10 2p": -0.33, "O250 1s": -0.38, "O188 1s": -0.8, "Si16 2p": -0.31, "Si174 2p": -0.54, "Si1 2p": -0.8, "Si170 2p": -0.36, "Si5 2p": -0.24, "O179 1s": -0.3}}], "agreement_of_the_functionals_on_the_changes": {"margin": 0.1, "all methods": {"on_each_atom's_sign": {"agree": 6, "disagree": 0}, "on_each_pair's_order": {"agree": 12, "disagree": 0, "too_close_to_tell": 3}}, "r²SCAN against HSE06": {"on_each_atom's_sign": {"agree": 6, "disagree": 0}, "on_each_pair's_order": {"agree": 12, "disagree": 0, "too_close_to_tell": 3}, "mean_difference": -0.01, "mean_absolute_difference_as_percent_of_the_mean_size": 2.1, "mean_absolute_difference_in_changes_between_atoms_as_percent_of_their_mean_size": 2.2}, "PBEsol against HSE06": {"on_each_atom's_sign": {"agree": 6, "disagree": 0}, "on_each_pair's_order": {"agree": 12, "disagree": 0, "too_close_to_tell": 3}, "mean_difference": -0.0767, "mean_absolute_difference_as_percent_of_the_mean_size": 11.8, "mean_absolute_difference_in_changes_between_atoms_as_percent_of_their_mean_size": 11.8}}, "median minutes for one hole on 32 CPUs, with each functional starting from the last one's orbitals": {"PBEsol": 4.5, "r²SCAN": 5.6, "HSE06": 20.6}, "run_times": ["single points of the ground state in VASP, in PBEsol, then r²SCAN, then HSE06, 3 runs (258 to 259 atoms): 2,171 to 3,243 s each on 32 vCPUs (AMD EPYC, Intel Xeon).", "single points with a core hole in VASP, in PBEsol, then r²SCAN, then HSE06, 18 runs (258 to 259 atoms): 1,271 to 2,900 s each on 32 vCPUs (AMD EPYC, Intel Xeon).", "single points with a core hole and no empty bands in VASP, from PBEsol's ground state, in PBEsol (259 atoms): 291 s on 32 vCPUs (AMD EPYC)."]}